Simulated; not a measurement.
{"material": "Fddd TiGe₂(010) on P6₃/mmc AuSn(0001)", "family": "joints between two conductors", "design": {"substrate": "AuSn", "film": "TiGe2", "fit": 1}, "method": "One abrupt interface between two stoichiometric slabs in vacuum, at 0 K, with the film strained to the substrate. Indices are on the axes of each space group's standard setting. Each crystal was relaxed beforehand in r²SCAN+rVV10 in VASP. The learned potential PET-MAD ranked its faces and endings, and with D3 chose the arrangement, and but for magnetic metals and some other magnets set the film's thinning and inner displacements and each slab's far face, which DFT holds as they are. r²SCAN+rVV10 in our DFT code (PAW, 480 eV, dipole correction) relaxed up to 6 Å on each side of the interface, and the same atoms of each slab alone, for up to three pairs of endings. The values are those of the pair with the highest work of separation less the cost of its two cuts, which is the potential's less what the bare slabs gain in DFT. That pair's bare substrate is then looked up in a table, made once beforehand, of the slabs that this library's calculations relaxed for the same cut of that face. The lowest in the same cell and on the same k-mesh is taken, unless one on another mesh, or in a smaller cell that tiles this one, is clearly lower. Any with more paired anions is passed over. The table's slab is run as it stands, in this cell and on this k-mesh, and here it's 0.48 J/m² lower than the search's own. So the work of separation, the substrate's bare levels and the contact potential are that slab's. The bare film is the search's own, and may not be its lowest.", "check_against_measurements": {"summary": "The works were compared with published values for 30 pairs. The 6 pairs of solid elements, whose values rest on estimated surface energies, were 0.27 J/m² off (root mean square), but the 24 of a metal on a carbide, nitride or boride, mostly measured as liquid drops and then raised by 28% (the median by which the solid metals' calculated surface energies exceed their liquids' measured surface tensions), were 1.3 J/m² too high on average, and their differences hardly beat predicting none (1.15 against 1.26 J/m²). The work functions of 41 faces, nearly all of elements, were 0.31 eV off, and 0.11 eV too low on average. Works between other compounds, and the distance, are unchecked. About a fifth of the library was added after this comparison: most of its magnets, ordered alloys and semimetals, every crystal of over 24 atoms, and those with Pr, Nd or a noble gas.", "properties": {"work of separation": {"bar": "missed, with an error in a change of 1.18 J/m², against a bar of 0.45 and 1.44 for predicting no change", "least_change_taken_as_resolved": "1.45 J/m²"}, "contact potential": {"bar": "missed, with an error in a change of 0.41 eV, against a bar of 0.30 and 0.82 for predicting no change", "least_change_taken_as_resolved": "0.45 eV"}}}, "warnings": ["Nothing tests how far the two crystals would react in time, or whether this interface could be grown. Other faces, endings or oxygen contents can give very different values."], "caution": "Some of these results are doubtful; see the notes after them.", "substrate": {"formula": "AuSn", "space_group": "P6_3/mmc", "lattice_lengths_A": [4.334, 4.334, 5.586], "face": "(0001)", "cells_in_the_ending": 1, "outer_planes_before_relaxing": "Au, Sn at 1.4 Å, Au at 2.8 Å", "on_the_relaxed_bare_face": "each element's outermost atom lies at a depth of 0.0 Å for Sn and 0.9 Å for Au", "bare_work_function_eV": 4.09}, "film": {"formula": "TiGe2", "space_group": "Fddd", "lattice_lengths_A": [5.016, 8.589, 8.74], "face": "(010)", "cells_in_the_ending": 1, "outer_planes_before_relaxing": "Ge, Ti at 0.7 Å, Ge at 1.4 Å, Ge at 2.1 Å", "on_the_relaxed_bare_face": "each element's outermost atom lies at a depth of 0.0 Å for Ge and 0.7 Å for Ti", "note": "The lattice lengths are the unstrained crystal's, and the bare levels the strained film's.", "bare_work_function_eV": 4.67}, "fit": "3 cells of TiGe₂(010) on 4 of AuSn(0001), with [301] along [11-20], in 65.1 Å² and 94 atoms; the film is strained by −0.2% and −0.8% in the plane and +0.5% along its normal", "values": {"work_of_separation_J_per_m2": 1.62, "shortest_distance_across_A": 2.59, "contact_potential_eV": 0.57}, "standard_errors": {}, "definitions": {"work_of_separation_J_per_m2": "The energy to part the interface into two relaxed slabs, with the film still strained.", "shortest_distance_across_A": "The shortest distance between an atom of the substrate and one of the film.", "contact_potential_eV": "The film's work function less the substrate's, on the bare faces that join."}, "search": ["the learned potential PET-MAD, with D3's dispersion, relaxed 32 placings of 2 pairs of endings, and has a work of separation of 2.23 J/m² for this one, against its own bare slabs", "AuSn ends, before relaxing and in one cell of its face, in Au, Sn at 1.4 Å, Au at 2.8 Å", "TiGe₂ ends, before relaxing and in one cell of its face, in Ge, Ti at 0.7 Å, Ge at 1.4 Å, Ge at 2.1 Å"], "other_endings": ["with AuSn ending in Sn, Au at 1.4 Å, Sn at 2.8 Å, the search's own cells rank 0.86 J/m² behind in the same DFT, and that pair was taken no further"], "bonding": "shortest distance across 2.59 Å (Ge–Au, the film's atom first); contacts within 1.17 times their covalent radii and 0.7 Å of both atoms' shortest: Ge–Au 16.9 per nm² at 2.59–2.99 Å, Ge–Sn 4.6 per nm² at 2.90–2.96 Å, Ti–Au 12.3 per nm² at 2.91–3.21 Å, Ti–Sn 3.1 per nm² at 3.20–3.46 Å", "structure": {"cell_A": [[8.669, 0.0, 0.0], [-4.334, 7.507, 0.0], [0.0, 0.0, 40.32]], "symbols": "Sn Au Sn Au Sn Au Sn Au Sn Au Sn Au Sn Au Sn Au Sn Au Sn Au Sn Au Sn Au Sn Au Sn Au Sn Au Sn Au Sn Au Sn Au Sn Au Sn Au Ge Ti Ge Ge Ti Ge Ge Ti Ge Ge Ti Ge Ge Ti Ge Ge Ti Ge Ge Ti Ge Ge Ti Ge Ge Ti Ge Ge Ti Ge Ge Ti Ge Ge Ti Ge Ge Ti Ge Ge Ti Ge Ge Ti Ge Ge Ti Ge Ge Ti Ge Ge Ti Ge", "substrate_atoms": 40, "positions_from_the_learned_potential_A": [[2.16, 1.25, 7.43], [8.66, 0.0, 8.62], [-0.0, 2.5, 10.07], [4.33, 7.51, 11.49], [2.17, 1.25, 12.9], [0.0, 0.0, 14.3], [-0.03, 2.48, 15.61], [4.3, 7.27, 17.05], [2.08, 1.21, 18.01], [4.05, 7.08, 19.83], [-0.01, 5.0, 7.43], [6.5, 3.75, 8.62], [-2.17, 6.26, 10.07], [6.5, 3.75, 11.49], [0.0, 5.0, 12.9], [6.5, 3.75, 14.3], [-2.07, 6.23, 15.68], [-1.9, 3.84, 17.21], [0.15, 5.31, 18.62], [-2.17, 5.53, 20.03], [6.49, 1.25, 7.43], [4.33, 0.0, 8.62], [4.33, 2.5, 10.07], [-0.0, 7.51, 11.49], [6.5, 1.25, 12.9], [0.0, 7.51, 14.3], [4.37, 2.55, 15.63], [4.58, 0.23, 17.26], [6.8, 1.43, 18.58], [4.34, 1.73, 19.82], [4.33, 5.0, 7.43], [2.16, 3.75, 8.62], [2.16, 6.26, 10.07], [2.16, 3.75, 11.49], [4.33, 5.0, 12.9], [2.17, 3.75, 14.3], [2.11, 6.29, 15.67], [1.98, 3.84, 17.07], [4.33, 4.62, 18.38], [1.91, 3.29, 19.93], [-0.13, 1.83, 32.89], [2.05, 5.6, 32.16], [2.04, 3.1, 31.67], [-0.13, 4.36, 31.04], [-0.13, 1.86, 30.1], [2.04, 5.61, 29.43], [2.04, 3.11, 28.77], [-0.13, 4.36, 28.05], [-0.13, 1.85, 27.32], [2.04, 5.61, 26.58], [2.04, 3.11, 25.89], [-0.12, 4.36, 25.17], [-0.12, 1.87, 24.48], [2.04, 5.62, 23.73], [6.38, 0.61, 22.98], [-0.1, 4.36, 22.25], [-0.1, 1.86, 21.72], [2.04, 5.73, 20.89], [4.21, 4.34, 32.89], [2.05, 0.6, 32.16], [-2.3, 5.6, 31.67], [4.21, 6.86, 31.04], [4.21, 4.36, 30.1], [2.04, 0.61, 29.43], [-2.29, 5.61, 28.77], [4.21, 6.86, 28.05], [4.21, 4.36, 27.32], [2.04, 0.6, 26.58], [-2.29, 5.61, 25.89], [4.21, 6.86, 25.22], [4.2, 4.37, 24.47], [2.04, 0.61, 23.71], [2.04, 3.12, 22.96], [4.2, 6.85, 22.44], [4.2, 4.36, 21.63], [2.04, 0.6, 20.89], [-0.13, 6.84, 32.89], [6.38, 3.1, 32.16], [6.37, 0.6, 31.67], [4.21, 1.86, 31.04], [-0.13, 6.86, 30.1], [6.37, 3.11, 29.43], [6.37, 0.61, 28.77], [4.21, 1.86, 28.05], [-0.13, 6.86, 27.32], [6.37, 3.11, 26.58], [6.37, 0.6, 25.86], [4.2, 1.86, 25.21], [-0.13, 6.86, 24.48], [6.36, 3.1, 23.76], [-2.28, 5.59, 23.0], [4.23, 1.86, 22.44], [-0.15, 6.86, 21.71], [6.43, 3.1, 20.96]], "relaxed_positions_A": [[2.16, 1.25, 7.43], [8.66, 0.0, 8.62], [-0.0, 2.5, 10.07], [4.33, 7.51, 11.49], [2.17, 1.25, 12.9], [0.0, 0.0, 14.3], [-0.06, 2.46, 15.65], [4.29, 7.23, 17.08], [2.12, 1.15, 17.98], [4.04, 7.04, 19.82], [-0.01, 5.0, 7.43], [6.5, 3.75, 8.62], [-2.17, 6.26, 10.07], [6.5, 3.75, 11.49], [0.0, 5.0, 12.9], [6.5, 3.75, 14.3], [-2.1, 6.25, 15.66], [-1.9, 3.87, 17.21], [0.17, 5.31, 18.58], [-2.15, 5.55, 19.97], [6.49, 1.25, 7.43], [4.33, 0.0, 8.62], [4.33, 2.5, 10.07], [-0.0, 7.51, 11.49], [6.5, 1.25, 12.9], [0.0, 7.51, 14.3], [4.36, 2.59, 15.67], [4.66, 0.25, 17.26], [6.89, 1.49, 18.6], [4.38, 1.74, 19.75], [4.33, 5.0, 7.43], [2.16, 3.75, 8.62], [2.16, 6.26, 10.07], [2.16, 3.75, 11.49], [4.33, 5.0, 12.9], [2.17, 3.75, 14.3], [2.1, 6.27, 15.71], [1.98, 3.8, 17.07], [4.33, 4.55, 18.39], [1.88, 3.25, 19.88], [-0.12, 1.83, 32.9], [2.05, 5.6, 32.18], [2.04, 3.1, 31.68], [-0.12, 4.36, 31.06], [-0.12, 1.86, 30.12], [2.05, 5.61, 29.45], [2.05, 3.11, 28.79], [-0.12, 4.36, 28.07], [-0.12, 1.86, 27.34], [2.05, 5.61, 26.6], [2.05, 3.11, 25.86], [-0.11, 4.36, 25.14], [-0.11, 1.86, 24.45], [2.04, 5.61, 23.73], [6.38, 0.6, 22.96], [-0.1, 4.35, 22.29], [-0.09, 1.86, 21.65], [2.01, 5.69, 20.87], [4.21, 4.34, 32.9], [2.05, 0.6, 32.18], [-2.29, 5.61, 31.68], [4.21, 6.86, 31.06], [4.21, 4.36, 30.12], [2.05, 0.61, 29.45], [-2.29, 5.61, 28.79], [4.21, 6.86, 28.07], [4.21, 4.36, 27.34], [2.05, 0.6, 26.6], [-2.29, 5.61, 25.84], [4.22, 6.86, 25.22], [4.21, 4.36, 24.45], [2.04, 0.61, 23.7], [2.06, 3.12, 22.91], [4.2, 6.86, 22.4], [4.2, 4.36, 21.58], [2.03, 0.61, 20.83], [-0.12, 6.84, 32.9], [6.39, 3.1, 32.18], [6.38, 0.6, 31.68], [4.21, 1.86, 31.06], [-0.12, 6.86, 30.12], [6.38, 3.11, 29.45], [6.38, 0.61, 28.79], [4.21, 1.86, 28.07], [-0.12, 6.86, 27.34], [6.38, 3.11, 26.6], [6.38, 0.61, 25.81], [4.2, 1.86, 25.2], [-0.13, 6.86, 24.45], [6.38, 3.1, 23.77], [-2.29, 5.59, 22.96], [4.24, 1.86, 22.37], [-0.16, 6.85, 21.65], [6.45, 3.14, 20.94]], "largest_force_eV_per_A": 0.035}, "notes_on_the_results": {"warnings": ["The joined cell has rearranged, moving an atom of Au in AuSn by 1.8 Å, and another search could end elsewhere.", "Alone, the slab of AuSn has rearranged, moving an atom of Au by 2.9 Å. Its bare levels are that slab's, and the work is measured against it.", "The method joins the film to the table's slab again only where under 0.5 J/m² of work is left, so this joined cell is the search's own, and may not be the lowest. A lower one would have a higher work, and could have another line-up and dipole.", "The comparison with measurements had each search's own bare slabs and joined cell, so it doesn't test a work that is found this way."]}, "run_times": ["structure search with the learned potential PET-MAD and D3 (94 atoms): 222 s on 16 vCPUs (AMD EPYC).", "r²SCAN+rVV10 relaxation of a slab in our DFT code, 5 runs (40 to 94 atoms): 24 to 246 s each on 16 vCPUs (AMD EPYC, Intel Xeon).", "r²SCAN+rVV10 single point of a slab in our DFT code, 5 runs (40 to 94 atoms): 33 to 169 s each on 16 vCPUs (AMD EPYC).", "r²SCAN+rVV10 single point of the table's slab in our DFT code (40 atoms): 55 s on 16 vCPUs (Intel Xeon)."]}